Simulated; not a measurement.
{"formula": "NiCu3Zn4", "space_group": "P4/mmm", "property": "plasma frequency and Fermi velocity", "method": {"name": "r²SCAN", "program": "The DFT code and BoltzTraP2 26.3.1", "known_error": "In our tests on 28 metals, its plasma frequencies missed the measured ones by 13% in the median and were mostly too high, most of all in the magnets Fe and FeSn, at 1.7 and 2.6 times the measured."}, "notes": ["BoltzTraP2 interpolated the bands from 507 irreducible k-points. The sums over the Fermi surface are at 300 K, without spin–orbit coupling. The plasma frequency is Drude's, unscreened. All electrons are taken to have one mean free path λ, which isn't calculated. Correlations that make electrons heavier are left out.", "These are the figures of the magnetic order that is given, and can change much with that order."], "caution": "The crystal's structure or ground state is in some doubt; see the notes after the results.", "structure": {"cell": {"a": 2.69, "c": 13.529}, "sites": [["Ni", "1a", 0, 0, 0], ["Cu", "1b", 0, 0, 0.5], ["Cu", "2g", 0, 0, 0.2456], ["Zn", "2h", 0.5, 0.5, 0.118], ["Zn", "2h", 0.5, 0.5, 0.3726]], "relaxed_in": "r²SCAN", "starting_structure": "a calculated one from the Alexandria database"}, "values": {"plasma_frequency_eV": 7.89, "rms_fermi_velocity_1e5_m_per_s": 9.99, "resistivity_times_mean_free_path_1e-16_ohm_m2": 8.47, "lowest_plasma_frequency_eV": 7.46, "highest_plasma_frequency_eV": 8.68, "resistivity_times_mean_free_path_along_best_axis_1e-16_ohm_m2": 7.96, "resistivity_times_mean_free_path_along_worst_axis_1e-16_ohm_m2": 8.76, "spin_polarisation_of_current_percent": 7}, "ground_state": {"method": "r²SCAN", "program": "dft", "energy_above_hull_meV_per_atom": 9, "magnetic_order": "ferromagnetic", "kind_of_order_is_decided_in_this_method": false}, "notes_on_the_results": {"notes": ["The plasma frequency is 7.46 eV in the ab plane and 8.68 along c, with a root mean square of 7.89.", "The resistivity times λ is 8.76 × 10⁻¹⁶ Ω m² in the ab plane and 7.96 along c, with a harmonic mean of 8.47.", "The mean plasma frequency is 5.78 eV for the majority spin and 5.37 eV for the minority spin, which add in squares. In these sums the two spins have 0.16 and 0.13 states per eV and atom, with root-mean-square velocities of 9.90 and 10.1 × 10⁵ m/s. With one relaxation time, the current's spin polarisation is 7%, in favour of the majority spin.", "The remaining notes are on the crystal's structure and ground state.", "The magnetic order is undecided, since the lowest states are too close to rank with confidence. DFT often gives a metal weak moments that the real one lacks, so this one's may not be real."]}, "run_times": {"this_property": ["r²SCAN single point with band energies, 5 runs (8 atoms, 900 k-points, spin-polarised): from 15 s (bands at 98 k-points) to 27 s (bands at 320 k-points) on 16 vCPUs (AMD EPYC), summing to 1.8 min.", "BoltzTraP2, band interpolation and Boltzmann transport, 3 runs (8 atoms, 17 bands): from 22 s (98 irreducible k-points) to 26 s (507 irreducible k-points) on 4 vCPUs (AMD EPYC), summing to 71 s.", "Together these used 34 vCPU-minutes."]}}